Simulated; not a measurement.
{"formula": "InGeIrO6", "space_group": "P-31c", "property": "lattice thermal conductivity", "of": {"temperature_K": 300}, "method": {"name": "the phonons' Boltzmann equation with three-phonon, four-phonon and isotope scattering but none by spins, and wave-like tunnelling between branches, on forces from r²SCAN", "program": "The DFT code, phono3py 4.13 and FourPhonon 1.3, with our own scripts for the force constants", "known_error": "In our test of r²SCAN near 300 K on 44 crystals that are bonded in three dimensions, it lay typically 13% above single crystals' measured values and 50% above polycrystals', and one in ten was off by a factor of 2. None of those was a metal or a magnet, or held hydrogen."}, "notes": ["The conductivity is a mean over directions, for the perfect lattice as it is at 0 K, whether or not that survives to this temperature.", "The force constants were fitted to the forces in 78 randomly displaced supercells, without the long-range forces of Born charges, for which the crystal's gap in r²SCAN is too narrow.", "The forces are those of the antiferromagnetic state that was calculated, at 0 K. Heat that the spins carry is left out, and so is their scattering of phonons. That scattering would lower the lattice's part, above all where the spins are disordered. In our test at 300 K, MnF₂, MnO and MnTe, and NiO and Fe₂O₃ with a U, came out at 0.7 to 1.4 times their measured conductivities, but Cr₂O₃ at 3.4 times.", "The strongest bonds set the cubic forces' share, which says little of a loosely held atom.", "The carriers' medians are weighted by the heat that each mode carries, and that of the free path needn't be the product of the other two. These medians follow whichever modes still carry the heat, so more scattering can raise them.", "Branches are counted from the lowest at each wavevector.", "The phonons' mesh has 405 wavevectors, and a listed mode's share of the heat is that of all its equivalent wavevectors together. The modes nearest Γ also stand for the longer waves that the mesh misses, so their shares, and those of the lowest frequencies, depend on the mesh.", "Tunnelling between branches is in the conductivity, and is left out of the shares of the heat and of the medians.", "The crystal is taken as perfectly ordered, and any mixing of its elements on one kind of site, as in a solid solution, would usually lower the conductivity, and greatly if their masses differ widely.", "The heat capacity and the diffusivity too are the vibrations' alone.", "Wavevectors q are in the reciprocal axes of the conventional cell.", "The values leave out spin–orbit coupling.", "The remaining notes are on the crystal's structure and ground state.", "With spin–orbit coupling a gap in r²SCAN is usually too narrow, so it needn't be nearer the real one than the gap without.", "The magnetic orders were compared without spin–orbit coupling, which is strong on Ir, and can change which is lowest.", "r²SCAN can choose the wrong magnetic order, or give one to a crystal that really has none."], "caution": "The crystal's structure or ground state is in some doubt; see the notes after the results.", "values": {"conductivity_W_per_m_K": 13, "conductivity_by_axis_W_per_m_K": {"a": 14, "b": 14, "c": 9.8}, "isotopically_pure_conductivity_W_per_m_K": 13, "conductivity_in_100_nm_grains_W_per_m_K": 7.1, "conductivity_by_axis_within_one_100_nm_grain_W_per_m_K": {"a": 7.9, "b": 7.9, "c": 5.5}, "frequency_below_which_heat_is_carried_in_100_nm_grains_cm-1": {"50%": 89, "90%": 195}, "percent_of_heat_by_the_lowest_three_branches_in_100_nm_grains": 59, "lattice_thermal_diffusivity_mm2_per_s": 4.6, "isochoric_heat_capacity_MJ_per_m3_K": 2.74, "heat_carriers": {"median_free_path_nm": 65, "median_speed_km_per_s": 2.9, "median_lifetime_ps": 21, "percent_of_heat_capacity_that_carries_half_the_heat": 1.1}, "frequency_below_which_heat_is_carried_cm-1": {"50%": 68, "90%": 136}, "percent_of_heat_by_frequency_cm-1": {"0 to 50": 24, "50 to 75": 32, "75 to 100": 20, "100 to 125": 12, "125 to 150": 3, "150 to 175": 2, "175 to 200": 2, "200 to 225": 0, "225 to 250": 0, "over 250": 5}, "percent_of_heat_by_branch": {"1": 26, "2": 19, "3": 27, "4": 5, "5": 9, "6": 4, "7 to 54": 10}, "modes_that_carry_the_most_heat": [{"branch": 3, "at": "q = (1/9, 0, 0)", "equivalent_wavevectors": 6, "frequency_cm-1": 56, "speed_km_per_s": 6.5, "lifetime_ps": 47, "percent_of_heat": 8.9}, {"branch": 1, "at": "q = (1/9, 0, 1/5)", "equivalent_wavevectors": 12, "frequency_cm-1": 33, "speed_km_per_s": 2.9, "lifetime_ps": 100, "percent_of_heat": 6.7}, {"branch": 3, "at": "q = (1/9, 0, 1/5)", "equivalent_wavevectors": 12, "frequency_cm-1": 68, "speed_km_per_s": 5.9, "lifetime_ps": 22, "percent_of_heat": 5.7}, {"branch": 3, "at": "q = (0, 0, 1/5)", "equivalent_wavevectors": 2, "frequency_cm-1": 38, "speed_km_per_s": 5.0, "lifetime_ps": 100, "percent_of_heat": 3.7}, {"branch": 1, "at": "q = (1/9, 0, 0)", "equivalent_wavevectors": 6, "frequency_cm-1": 28, "speed_km_per_s": 3.2, "lifetime_ps": 64, "percent_of_heat": 3.1}, {"branch": 2, "at": "q = (1/9, 0, 1/5)", "equivalent_wavevectors": 12, "frequency_cm-1": 38, "speed_km_per_s": 3.3, "lifetime_ps": 34, "percent_of_heat": 2.8}, {"branch": 1, "at": "q = (1/9, 0, 2/5)", "equivalent_wavevectors": 12, "frequency_cm-1": 50, "speed_km_per_s": 2.8, "lifetime_ps": 49, "percent_of_heat": 2.3}, {"branch": 2, "at": "q = (1/9, 0, 0)", "equivalent_wavevectors": 6, "frequency_cm-1": 29, "speed_km_per_s": 3.5, "lifetime_ps": 35, "percent_of_heat": 2.0}], "heat_capacity_weighted_anharmonic_linewidth_percent_of_frequency": 1.2, "cubic_forces_at_classical_thermal_displacements_percent_of_harmonic": 13, "four_phonon_percent_of_heat_carrying_phonons_scattering": 3, "tunnelling_percent_of_conductivity": 2}, "structure": {"cell": {"a": 5.054, "c": 9.058}, "sites": [["In", "2b", 0, 0, 0], ["Ge", "2c", "1/3", "2/3", 0.25], ["Ir", "2d", "2/3", "1/3", 0.25], ["O", "12i", 0.0095, 0.3615, 0.1367]], "relaxed_in": "r²SCAN", "starting_structure": "a calculated one from the Alexandria database"}, "ground_state": {"method": "r²SCAN", "program": "dft", "energy_above_hull_meV_per_atom": 37, "magnetic_order": "antiferromagnetic"}, "notes_on_the_results": {"notes": ["The conductivity would be 3% higher without four-phonon scattering, and 1% higher in the relaxation-time approximation.", "Our own correction for the longest sound waves, which phono3py's mesh samples poorly, gives 14% of the conductivity.", "The grains' walls are taken to scatter every phonon. The conductivity in grains includes 0.30 W/(m K) of tunnelling, which was calculated again with the walls' scattering added to the modes' widths. The values by axis within one grain include tunnelling.", "By the fitted force constants, the lowest optical mode at Γ is 95 cm⁻¹, moving the atoms mostly perpendicular to c, with 57% of its kinetic energy on Ir, 22% on O and 21% on Ge; and the lowest mode of the waves that double the cell, at A, is 59 cm⁻¹, moving the atoms mostly perpendicular to c, with 43% of its kinetic energy on Ir, 20% on In, 20% on O and 16% on Ge. A mode can be low because its atoms are heavy, so these shares needn't show which atom is held most loosely.", "A separate calculation of its harmonic spectrum, by frozen waves, found no imaginary mode at its own wavevectors.", "The remaining notes are on the crystal's structure and ground state.", "Without a U, the gap in r²SCAN of a compound with moments on an open d shell can be several times too narrow.", "By the formula's charges, its Ir has four 5d electrons, and in an octahedron spin–orbit coupling usually leaves such an ion with no moment (J = 0). So the real crystal may well have no moments on Ir, and no order of them. In our tests K₂OsBr₆ and Ba₂YIrO₆ kept their moments even with the coupling, though both are really non-magnetic (Warzanowski et al., doi:10.1103/PhysRevB.108.125120, 2023; and Hammerath et al., arXiv:1707.06027, 2017)."]}, "run_times": {"this_property": ["Drawing of randomly displaced supercells: 2 s on 4 vCPUs (Intel Xeon).", "r²SCAN single point, 82 runs (spin-polarised): from 37 s (54 atoms, 3×3×3 k-mesh) to 4.3 min (90 atoms, 48 k-points) on 16 vCPUs (AMD EPYC), summing to 1.8 h.", "phono3py and FourPhonon, phonon Boltzmann transport with three-phonon scattering and randomly sampled four-phonon processes, after a fit of force constants to given forces (18 atoms, 405 three-phonon q-points): 4.2 min on 16 vCPUs (AMD EPYC).", "Together these used 31 vCPU-hours."]}}